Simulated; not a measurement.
{"formula": "MgCO3", "space_group": "R-3c", "property": "the bulk modulus, at the volume where the RPA's energy is least", "method": {"name": "the RPA on the bulk modulus, starting from the crystal as relaxed in r²SCAN", "program": "VASP 6.6.1; our DFT code", "by_quantity": ["bulk modulus: RPA; Reuss's bound; only a stand-in for this quantity"], "in_general": "Exact exchange plus correlation in the random-phase approximation (RPA), on r²SCAN's orbitals, at five volumes, without vibrations. The ground state's own method gives the curve's shape. Against measurements listed by Goldzak et al. (2022) and Levämäki et al. (2014), it missed on average by 2% for seven simple insulators, 4% for ten nonmagnetic transition metals and 7% for five soft metals. r²SCAN missed by 3, 8 and 6%. VASP gives the exchange and correlation energies, or our DFT code for a soft metal, and in a check the other repeats them. Our own scripts choose the cells, combine and extrapolate the runs, and fit the curve.", "caveats": ["The error is judged from the energies' scatter and their changes with the settings, and from the error of the volume, on which a modulus depends steeply. It leaves out the RPA's own error."]}, "notes": ["VASP calculated the energy by the RPA, with exact exchange, on r²SCAN's orbitals, at 7.60, 8.39, 9.28, 10.25 and 11.33 Å³ per atom. The cell's shape changes as it does under a slight pressure in r²SCAN. At each volume, r²SCAN relaxed the atoms.", "The error is judged from the energies' scatter and their changes with the settings, and from the error of the volume, on which a modulus depends steeply. It leaves out the RPA's own error. The calculations went as far as 54 k-points."], "structure": {"cell": {"a": 4.636, "c": 14.949}, "sites": [["Mg", "6b", 0, 0, 0], ["C", "6a", 0, 0, 0.25], ["O", "18e", 0.277, 0, 0.25]], "relaxed_in": "r²SCAN", "starting_structure": "a measured one from the Crystallography Open Database"}, "values": {"bulk_modulus_by_the_RPA_in_GPa": "113 (Reuss's bound; only a stand-in for this quantity)"}, "notes_on_the_results": {"notes": ["Bulk modulus by the RPA: 113 ± 9 GPa, at zero pressure and without vibrations. That is at 9.27 Å³ per atom, where its energy is least.", "From the same cells r²SCAN gives 113 GPa, at its own 9.28 Å³ per atom.", "Both methods' values here are for a cell whose shape is free, which is Reuss's bound. This crystal yields unevenly, so in r²SCAN Hill's mean, which a ground state's stiffness gives, is about 3% higher. That difference comes from the definition, and not from the method.", "At those volumes the RPA's energy lies 155, 35, 0, 32 and 111 meV per atom above the lowest of them, and r²SCAN's figures are 157, 36, 0, 30 and 110.", "r²SCAN's curve is scaled and tilted to fit the RPA's energies, which scatter about it by 0.7 meV per atom. The symmetry is kept, so nothing here tests whether the crystal is stable."], "on_the_method": {"uncertainty_of_the_calculation": {"bulk modulus": "9 GPa"}}}, "run_times": {"this_calculation": ["Our DFT code, r²SCAN relaxation in a fixed cell, 6 runs (10 atoms, 448 k-points): from 3 s (1 step) to 20 s (3 steps) on 16 vCPUs, summing to 45 s.", "Our DFT code, r²SCAN relaxation in a fixed cell (10 atoms, 448 k-points, 3 steps): 15 s on 4 vCPUs (AMD EPYC)."]}}